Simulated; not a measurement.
{"material": "ZrO2 with Y on 6.25% of the cation sites, Sc on 6.25% of the cation sites and compensating vacancies on 3.12% of the O sites, stress-free", "series": ["ZrO2 with 2 X on cation sites, 2 Sc on cation sites and 2 anion vacancies, in a cell of 32 formula units, stress-free: the element X changes", "ZrO2 with 2 Y on cation sites, 2 X on cation sites and 2 anion vacancies, in a cell of 32 formula units, stress-free: the element X changes", "Fluorite oxides with 2 Y on cation sites, 2 Sc on cation sites and 2 anion vacancies, in a cell of 32 formula units, stress-free: the host changes", "ZrO2 with n Y on cation sites, n Sc on cation sites and n anion vacancies, in a cell of 32 formula units, stress-free: the number n changes"], "method": "Plane-wave PAW DFT in our DFT code, with static nuclei, in a neutral periodic cell of 32 formula units, Zr28Y2Sc2O62. Structures were searched with the learned potential PET-MAD, which also proposed the steps, and relaxed on r²SCAN+rVV10's forces at the k-point (¼, ¼, ¼). Values in r²SCAN, PBEsol and LDA are each relaxed again in that functional, on its own lattice, and HSE06's are single points on the r²SCAN+rVV10 structures. Energies, gaps and charges are taken on four k-points that include Γ, after a search for lower electronic states, which also tries spin in the main method, and in the others if the gap is narrow. A gap is between the last filled and the first empty level there, a defect's included. The smooth cutoff is centred at 570 eV, or 510 eV in HSE06. The cell's edges are free and its angles held. The polar phase's long axis is a, its polar and spacer layers alternate along b, and its polar axis is c. Space groups are those of the pure oxides. The starting state was tested for a plateau by relaxing its atoms further, towards 0.001 eV/Å, and then its cell if they moved, and any fall of over 0.5 meV per formula unit was kept. The reversed states and any minimum on a route weren't tested so. The cations are in one fixed quasi-random arrangement. Coordinations are Hoppe's effective ones, with their weighted bond lengths. The dopants' and vacancies' sites aren't searched again in the reversed state, so it can differ in energy. Uniform reversal is a climbing elastic band on which the rows of anions along c are held in step, as is the ions' net shift along a and b. The atoms are otherwise free. A barrier is its top over the starting state. That top wasn't tested for a second unstable direction, so a lower way may lie beside it. The polarisation is half the charge that a reversal moves along c, by Berry phases. Those phases, and the images' and the reversed state's energies, are at (¼, ¼, ¼). The steepest slope is the field along c at which the band's own path would run downhill throughout. Nothing is relaxed in a field, so it only estimates the intrinsic coercive field. Real films switch by nuclei and moving walls, at lower fields. The free path holds no atoms, and its barrier depends on the cell's size. It was searched with PET-MAD, on which its way between the saddles rests. The other methods have only the saddle that is highest in the main one.", "known_errors": ["The checks against measurements give mean differences, for r²SCAN+rVV10 unless another method is named. Our marks were set beforehand. A value's is in brackets, and changes between compositions or stresses have to be within 50% of their size, with 80% going the right way.", "The polarisation by the tetragonal route, against spontaneous ones inferred from Y-doped HfO2 films: 12% off on 3 values (mark 20%). This met our marks.", "That polarisation, against √3 times the remanent one of (111) HfO2 films with Ce, Y or Zr: 2.1 times as large on 5 values (mark 20%); the changes are 46% off; 2 of 2 go the right way. This missed our marks. A remanent value counts only the part of a film that is polar and switches.", "The steepest slope of a uniform reversal's energy against its polarisation, on the route where it's least, against the coercive fields along c of (111) HfO2 films with Ce, Y or Zr: 7.7 times as large on 5 values (mark 50%). This missed our marks. Films switch by nuclei and moving walls.", "Barriers have no measured values. Other dopants weren't checked, nor the effects of vacancies or strain.", "VASP's r²SCAN+rVV10 differs by 4% on 22 barriers (of 74 meV per formula unit on average).", "In undoped crystals, on 24 barriers (of 106 meV per formula unit on average), the differences from the RPA are 5% for r²SCAN+rVV10, 7% for r²SCAN, 5% for PBEsol, 9% for LDA and 12% for HSE06.", "The free path is searched twice, the second time harder, and the lower sound one is kept. ", "Our DFT code warns that the Berry phases' mesh is coarse, but 2×2×4 k-points changed 15 polarisations by 0.3% at most.", "Another quasi-random arrangement of the dopants changed 48 uniform barriers by 11% on average, and 37 meV per formula unit at most."], "doubts": ["Some of these results are doubtful; see the notes after them."], "starting_state": {"r²SCAN+rVV10": {"a_b_c_A": [5.263, 5.075, 5.121], "volume_per_cation_site_A3": 34.2, "by_element": {"Y": {"coordination": 6.6, "bond_A": 2.28, "bader_charge_e": 2.24}, "Zr": {"coordination": 6.5, "bond_A": 2.14, "bader_charge_e": 2.68}, "Sc": {"coordination": 6.1, "bond_A": 2.124, "bader_charge_e": 2.12}, "O": {"coordination": 3.4, "bond_A": 2.145, "bader_charge_e": -1.35}}, "mean_anion_shifts_from_fluorite_A": {"tetragonal_along_a": 0.317, "polar_along_c": 0.239, "antipolar_along_c": 0.233}}, "gap_eV": {"r²SCAN+rVV10": 3.99, "HSE06": 5.1}}, "uniform_reversal": {"by the tetragonal structure": {"motion": "The threefold oxygens go back through their fluorite sites, and the same layers end polar.", "no_band_to_a_reversed_state": "In r²SCAN+rVV10 the reversed state relaxed to a structure nearer to the tetragonal phase. It ended 0.32 Å rms from the pure tetragonal phase, with 2 atoms over 0.7 Å from its sites, and 19% of the way to the polar phase.", "r²SCAN+rVV10": {"tetragonal_minimum": "a distorted one, in which only 52% of the Hf and Zr that could have eight bonds keep them", "anions'_mean_travel_against_the_cations_A": 0.209, "effective_charge_of_an_anion_over_that_travel_e": -1.97, "images": {"charge_switched_uC_per_cm2": [0.0, 4.2, 9.3, 14.9, 25.0, 32.9, 37.3], "energy_meV_per_formula_unit": [0.0, 6.0, 15.6, 19.0, 9.1, -10.0, -18.8], "largest_force_left_eV_per_A": 0.04}}, "top": {"r²SCAN+rVV10": {"a_b_c_A": [5.202, 5.099, 5.128], "volume_per_cation_site_A3": 34.01, "by_element": {"Y": {"coordination": 7.1, "bond_A": 2.298, "bader_charge_e": 2.25}, "Zr": {"coordination": 6.4, "bond_A": 2.139, "bader_charge_e": 2.69}, "Sc": {"coordination": 6.1, "bond_A": 2.125, "bader_charge_e": 2.12}, "O": {"coordination": 3.3, "bond_A": 2.148, "bader_charge_e": -1.35}}, "mean_anion_shifts_from_fluorite_A": {"tetragonal_along_a": 0.247, "polar_along_c": 0.145, "antipolar_along_c": 0.124}}, "gap_eV": {"r²SCAN+rVV10": 4.34, "HSE06": 5.48}}}, "with the layers changing roles": {"motion": "The spacer layers turn polar as the polar ones turn into spacers. Halfway is the Pbcn structure, or the tetragonal one where the antipolar shift vanishes.", "barrier_meV_per_formula_unit": {"r²SCAN+rVV10": 20.1, "r²SCAN": 20.5, "PBEsol": 20.9, "HSE06": 20.4}, "polarisation_uC_per_cm2": {"r²SCAN+rVV10": 41.6, "r²SCAN": 40.2, "PBEsol": 42.3}, "steepest_slope_as_a_field_there_and_back_MV_per_cm": {"r²SCAN+rVV10": [6.3, 3.8], "r²SCAN": [5.0, 2.5], "PBEsol": [6.3, 3.7]}, "reversed_state's_energy_meV_per_formula_unit": {"r²SCAN+rVV10": 16.6, "r²SCAN": 16.4, "PBEsol": 17.9}, "antipolar_shift_near_halfway_A": {"r²SCAN+rVV10": 0.03, "r²SCAN": 0.02, "PBEsol": 0.02}, "r²SCAN+rVV10": {"note": "A structure on the way lies below both polar states, so they're only metastable against it.", "anions'_mean_travel_against_the_cations_A": 0.46, "effective_charge_of_an_anion_over_that_travel_e": -1.99, "images": {"charge_switched_uC_per_cm2": [0.0, 3.8, 7.8, 12.2, 16.8, 22.0, 27.3, 33.0, 39.5, 47.3, 53.7, 59.5, 64.9, 69.9, 74.5, 78.8, 83.1], "energy_meV_per_formula_unit": [0.0, 1.5, 4.5, 7.3, 8.5, 7.6, 4.4, -0.2, -3.8, -2.0, 5.0, 12.7, 17.9, 20.0, 19.3, 17.6, 16.6], "largest_force_left_eV_per_A": 0.07}}, "top": {"r²SCAN+rVV10": {"a_b_c_A": [5.238, 5.1, 5.112], "volume_per_cation_site_A3": 34.14, "by_element": {"Y": {"coordination": 6.8, "bond_A": 2.29, "bader_charge_e": 2.25}, "Zr": {"coordination": 6.4, "bond_A": 2.137, "bader_charge_e": 2.69}, "Sc": {"coordination": 5.6, "bond_A": 2.094, "bader_charge_e": 2.11}, "O": {"coordination": 3.3, "bond_A": 2.143, "bader_charge_e": -1.35}}, "mean_anion_shifts_from_fluorite_A": {"tetragonal_along_a": 0.284, "polar_along_c": -0.142, "antipolar_along_c": 0.132}}, "gap_eV": {"r²SCAN+rVV10": 4.2, "HSE06": 5.31}}}, "across the cation planes": {"motion": "The threefold oxygens go on through a plane of cations, by the Pbcm structure. That moves charge the opposite way to the other two routes.", "barrier_meV_per_formula_unit": {"r²SCAN+rVV10": 141.9, "r²SCAN": 151.8, "PBEsol": 141.8, "LDA": 141.3, "HSE06": 170.0}, "polarisation_uC_per_cm2": {"r²SCAN+rVV10": 70.4, "r²SCAN": 71.0, "PBEsol": 70.1, "LDA": 72.2}, "steepest_slope_as_a_field_there_and_back_MV_per_cm": {"r²SCAN+rVV10": [16.6, 16.6], "r²SCAN": [17.9, 17.9], "PBEsol": [17.3, 17.2], "LDA": [17.1, 17.7]}, "reversed_state's_energy_meV_per_formula_unit": {"r²SCAN+rVV10": -2.1, "r²SCAN": -1.4, "PBEsol": -2.2, "LDA": -3.7}, "r²SCAN+rVV10": {"anions'_mean_travel_against_the_cations_A": 0.777, "effective_charge_of_an_anion_over_that_travel_e": -2.0, "images": {"charge_switched_uC_per_cm2": [0.0, 8.2, 19.5, 34.1, 52.3, 71.2, 91.9, 109.0, 122.6, 132.5, 140.7], "energy_meV_per_formula_unit": [0.0, 7.5, 42.4, 86.0, 125.1, 141.4, 121.7, 76.2, 29.1, 4.8, -2.1], "largest_force_left_eV_per_A": 0.04}}, "top": {"r²SCAN+rVV10": {"a_b_c_A": [5.3, 5.016, 5.041], "volume_per_cation_site_A3": 33.51, "by_element": {"Y": {"coordination": 6.1, "bond_A": 2.28, "bader_charge_e": 2.23}, "Zr": {"coordination": 6.1, "bond_A": 2.126, "bader_charge_e": 2.67}, "Sc": {"coordination": 5.4, "bond_A": 2.089, "bader_charge_e": 2.1}, "O": {"coordination": 3.1, "bond_A": 2.119, "bader_charge_e": -1.34}}, "mean_anion_shifts_from_fluorite_A": {"tetragonal_along_a": 0.35, "polar_along_c": 0.619, "antipolar_along_c": 0.62}}, "gap_eV": {"r²SCAN+rVV10": 3.65, "HSE06": 4.71}}}}, "easiest_uniform_route": {"r²SCAN+rVV10": "with the layers changing roles", "r²SCAN": "with the layers changing roles", "PBEsol": "with the layers changing roles", "HSE06": "with the layers changing roles"}, "lowest_free_path_found": {"search": "PET-MAD relaxed 8 paths, towards 2 reversed states. The one that was kept, by its r²SCAN+rVV10 top, began as the route with the layers changing roles, taken as a moving front. It has 2 high summits in PET-MAD, of which r²SCAN+rVV10 refined 1.", "barrier_meV_per_formula_unit": {"r²SCAN+rVV10": 18.4, "r²SCAN": 18.7, "PBEsol": 19.3, "LDA": 18.3, "HSE06": 18.4}, "r²SCAN+rVV10": {"barrier_eV_per_cell": 0.59, "barrier_over_the_lowest_uniform_one": 0.92, "rows_of_oxygen_at_the_top": {"under a fifth of the way": 0, "on their way": 6, "over four fifths of the way": 10}}, "top": {"r²SCAN+rVV10": {"a_b_c_A": [5.24, 5.099, 5.113], "volume_per_cation_site_A3": 34.16, "by_element": {"Y": {"coordination": 6.8, "bond_A": 2.293, "bader_charge_e": 2.25}, "Zr": {"coordination": 6.4, "bond_A": 2.138, "bader_charge_e": 2.69}, "Sc": {"coordination": 5.7, "bond_A": 2.098, "bader_charge_e": 2.11}, "O": {"coordination": 3.3, "bond_A": 2.144, "bader_charge_e": -1.35}}, "mean_anion_shifts_from_fluorite_A": {"tetragonal_along_a": 0.29, "polar_along_c": -0.159, "antipolar_along_c": 0.152}}, "gap_eV": {"r²SCAN+rVV10": 4.15, "HSE06": 5.26}}}, "changes": {"from": "ZrO2, stress-free", "the barrier to uniform reversal with the layers changing roles, in meV per formula unit": "Not compared, as the two cases' bands pass by different structures halfway.", "the barrier to uniform reversal across the cation planes, in meV per formula unit": {"r²SCAN+rVV10": 12.8, "r²SCAN": 9.4, "PBEsol": 7.0, "LDA": 10.6, "HSE06": 6.2, "methods_agree_on_the_sign": "yes"}, "the barrier on the lowest free path found, in meV per formula unit": {"r²SCAN+rVV10": -23.8, "r²SCAN": -22.1, "PBEsol": -22.3, "LDA": -20.0, "HSE06": -22.5, "methods_agree_on_the_sign": "yes", "note": "The two paths lead to different reversed states, by different routes, which the methods can rank differently. The two paths differ in kind, as only one has its rows in step at its top."}, "the polarisation that reverses across the cation planes, in μC/cm²": {"r²SCAN+rVV10": 3.9, "r²SCAN": 3.2, "PBEsol": 3.9, "LDA": 6.1, "methods_agree_on_the_sign": "yes"}}, "r²SCAN+rVV10_structure_at_the_top_with_the_layers_changing_roles": {"cell_A": [[10.476, 0.0, 0.0], [0.0, 10.2, 0.0], [0.0, 0.0, 10.224]], "fractional_positions": {"Y": "0.0039 0.9987 0.0239; 0.5054 0.5173 0.5284", "Zr": "0.0116 0.9926 0.5310; 0.9918 0.2579 0.2754; 0.9843 0.2541 0.7759; 0.0073 0.5004 0.0234; 0.0134 0.4948 0.5273; 0.9945 0.7626 0.2740; 0.9923 0.7548 0.7767; 0.2412 0.0035 0.2735; 0.2373 0.0054 0.7829; 0.2607 0.2636 0.0353; 0.2419 0.2446 0.5226; 0.2414 0.4889 0.7809; 0.2608 0.7565 0.0231; 0.2450 0.7318 0.5043; 0.5069 0.9870 0.0188; 0.5231 0.9969 0.5233; 0.5103 0.2369 0.2502; 0.4907 0.2475 0.7726; 0.5081 0.5016 0.0235; 0.4940 0.7600 0.2774; 0.7482 0.0018 0.2754; 0.7378 0.9908 0.7779; 0.7624 0.2613 0.0297; 0.7562 0.2618 0.5274; 0.7391 0.4992 0.2779; 0.7353 0.4904 0.7798; 0.7630 0.7539 0.0245; 0.7641 0.7529 0.5223", "Sc": "0.2311 0.5030 0.2633; 0.4983 0.7499 0.7818", "O": "0.1618 0.1230 0.1340; 0.0923 0.1218 0.3842; 0.1629 0.0983 0.6204; 0.0864 0.1077 0.8588; 0.1063 0.3727 0.1480; 0.1522 0.3769 0.4012; 0.1030 0.3567 0.6488; 0.1415 0.3628 0.9011; 0.1660 0.6123 0.1158; 0.0988 0.6276 0.3840; 0.1740 0.5901 0.6212; 0.0847 0.6016 0.8644; 0.1184 0.8693 0.1564; 0.1445 0.8786 0.3993; 0.1233 0.8574 0.6471; 0.1419 0.8613 0.8974; 0.4107 0.1381 0.1145; 0.3467 0.1706 0.3693; 0.4028 0.0998 0.6419; 0.3284 0.1507 0.8777; 0.3660 0.3842 0.1663; 0.3555 0.3727 0.6326; 0.3940 0.3838 0.8972; 0.4227 0.6518 0.1228; 0.3517 0.6148 0.3786; 0.4036 0.6973 0.6206; 0.3367 0.6335 0.8799; 0.3596 0.8915 0.1456; 0.3905 0.8858 0.4073; 0.3889 0.8898 0.8808; 0.6520 0.1201 0.1322; 0.5916 0.1084 0.3758; 0.6642 0.1143 0.6257; 0.5810 0.1019 0.8711; 0.6135 0.3709 0.1447; 0.6300 0.3694 0.3955; 0.6079 0.3640 0.6540; 0.6397 0.3574 0.8997; 0.6725 0.6044 0.1152; 0.6006 0.6244 0.3670; 0.6712 0.6139 0.6256; 0.5849 0.5992 0.8688; 0.6081 0.8687 0.1499; 0.6502 0.8716 0.3992; 0.6064 0.8716 0.6525; 0.6404 0.8629 0.9033; 0.9026 0.1495 0.1354; 0.8337 0.1502 0.3748; 0.9150 0.1479 0.6192; 0.8324 0.1396 0.8777; 0.8600 0.3957 0.1485; 0.8934 0.3893 0.3986; 0.8575 0.3922 0.6478; 0.8892 0.3829 0.9008; 0.9242 0.6526 0.1187; 0.8441 0.6448 0.3701; 0.9272 0.6515 0.6151; 0.8377 0.6370 0.8728; 0.8548 0.8844 0.1512; 0.8978 0.8923 0.3960; 0.8616 0.8895 0.6454; 0.8845 0.8787 0.8917"}}, "notes_on_the_results": {"doubts": ["Of two searches for the stress-free polar phase, before any neutral vacancy was added, the less distorted cell was kept, which lay 16% of the way to another phase or variant. The other, at 41%, was 4 meV per formula unit lower in r²SCAN+rVV10.", "In LDA, the reversed state of the route with the layers changing roles relaxed to a structure nearer to the cubic phase. It ended 0.22 Å rms from the pure cubic phase, with 1 atom over 0.7 Å from its sites, and 12% of the way to the monoclinic phase."]}, "run_times": ["tighter r²SCAN+rVV10 relaxations of the phases in our DFT code, 12 runs (94 atoms): 40 to 158 s each on 8 vCPUs (AMD EPYC, Intel Xeon).", "one route's r²SCAN+rVV10 relaxations and elastic bands in our DFT code, with starts and steps from PET-MAD, 3 runs (94 atoms): 609 to 1,521 s each on 8 vCPUs (AMD EPYC, Intel Xeon).", "a search for paths with PET-MAD, and its r²SCAN+rVV10 saddles in our DFT code, 2 runs (94 atoms): 531 to 980 s each on 16 vCPUs (Intel Xeon).", "r²SCAN+rVV10 single points in our DFT code, with a search for lower electronic states and Bader charges (94 atoms): 1,810 s on 8 vCPUs (Intel Xeon).", "the phases, bands and saddle relaxed again in r²SCAN, in our DFT code, with steps from PET-MAD (94 atoms): 994 s on 8 vCPUs (AMD EPYC).", "tighter r²SCAN relaxations of the phases in our DFT code (94 atoms): 126 s on 8 vCPUs (AMD EPYC).", "r²SCAN single points in our DFT code, with a search for lower electronic states (94 atoms): 668 s on 8 vCPUs (AMD EPYC).", "the phases, bands and saddle relaxed again in PBEsol, in our DFT code, with steps from PET-MAD (94 atoms): 958 s on 8 vCPUs (AMD EPYC).", "tighter PBEsol relaxations of the phases in our DFT code (94 atoms): 91 s on 8 vCPUs (AMD EPYC).", "PBEsol single points in our DFT code, with a search for lower electronic states (94 atoms): 226 s on 8 vCPUs (Intel Xeon).", "the phases, bands and saddle relaxed again in LDA, in our DFT code, with steps from PET-MAD (94 atoms): 753 s on 8 vCPUs (Intel Xeon).", "tighter LDA relaxations of the phases in our DFT code (94 atoms): 164 s on 8 vCPUs (Intel Xeon).", "LDA single points in our DFT code, with a search for lower electronic states (94 atoms): 172 s on 8 vCPUs (Intel Xeon).", "HSE06 single points in our DFT code, with a search for lower electronic states (94 atoms): 2,604 s on 16 vCPUs (AMD EPYC).", "r²SCAN+rVV10 single points in our DFT code, with a search for lower electronic states and Berry phases (94 atoms): 1,103 s on 8 vCPUs (AMD EPYC).", "r²SCAN single points in our DFT code, with a search for lower electronic states and Berry phases (94 atoms): 1,725 s on 8 vCPUs (Intel Xeon).", "PBEsol single points in our DFT code, with a search for lower electronic states and Berry phases (94 atoms): 785 s on 8 vCPUs (Intel Xeon).", "LDA single points in our DFT code, with a search for lower electronic states and Berry phases (94 atoms): 98 s on 8 vCPUs (Intel Xeon).", "r²SCAN+rVV10 single points in our DFT code, with a search for lower electronic states, 2 runs (94 atoms): 172 to 435 s each on 8 vCPUs (AMD EPYC, Intel Xeon)."]}